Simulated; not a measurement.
{"formula": "InAlTe2", "space_group": "I4/mcm", "property": "infrared spectrum", "method": {"name": "r²SCAN+rVV10, from the harmonic vibrations at Γ and the Born charges, with the response to a field in r²SCAN", "program": "dft", "known_error": "In our tests of r²SCAN on 200 measured infrared and Raman lines of 41 crystals, half of the frequencies were within 1.6% and nine in ten within 7%, soft ones worst, but no intensity was compared with a measurement."}, "notes": ["Only a few kinds of bond are examined in naming a mode's motion, so it may also stretch others.", "The lines are at their harmonic, transverse frequencies, and a negative one is imaginary. Stability away from Γ wasn't calculated. Intensities are areas, averaged over directions and for a mole of the formula as it's written. A relative one has the largest as 100, and is null where symmetry forbids the line. Brackets give the direction of the field that is absorbed. Only the main shares of the kinetic energy are given."], "caution": "Some of these results are doubtful; see the notes after them.", "values": {"infrared_active_lines": 5, "strongest_line_cm-1": null}, "structure": {"cell": {"a": 8.495, "c": 6.717}, "sites": [["In", "4a", 0, 0, 0.25], ["Al", "4b", 0, 0.5, 0.25], ["Te", "8h", 0.1695, 0.6695, 0]], "relaxed_in": "r²SCAN+rVV10", "starting_structure": "a calculated one, made by putting other elements into a structure from the Materials Project or the Crystallography Open Database and relaxing it with the learned potential PET-OMat"}, "ground_state": {"method": "r²SCAN+rVV10", "program": "dft", "energy_above_hull_meV_per_atom": 0, "magnetic_order": "none"}, "notes_on_the_results": {"notes": ["In r²SCAN+rVV10 the gap is only 0.05 eV, under our limit of 0.1 eV, below which the response to a field may not be converged. So the spectrum's numbers are only as calculated, and the instability is unsure too. None but the number of lines counts as a value.", "By symmetry, the optical modes are A1g + B1g + 2B2g + 3Eg, seen in Raman spectra alone; 2A2u + 3Eu, seen in infrared spectra alone; and 2A2g + B1u, seen in neither.", "The Born charges, as means over directions and each element's atoms, are 3.00 for In, 2.44 for Al and −2.72 for Te. A line's dipole needn't follow from the mean Born charges, since their principal values run from 1.92 to 3.48 for Al.", "An imaginary frequency means that in r²SCAN+rVV10 the crystal would distort along that vibration. Moving the atoms along the vibration at 33i cm⁻¹ would lower the space group to I4cm.", "Spin–orbit coupling closes the gap in r²SCAN+rVV10, so these values, which leave it out, may be far off.", "The remaining notes are on the crystal's structure and ground state.", "In r²SCAN+rVV10, a gap as narrow as this crystal's is often half the real one, or less."]}, "run_times": {"this_property": ["r²SCAN+rVV10 finite-difference Γ-point phonons with their ground state (8 atoms, 192 k-points): 3.4 min on 4 vCPUs (Intel Xeon 6975P-C).", "r²SCAN+rVV10 finite-difference Γ-point phonons with their ground state (8 atoms, 9×9×9 k-mesh): 2.2 min on 16 vCPUs (AMD EPYC).", "r²SCAN DFPT permittivity and Born charges with their ground state (8 atoms, 192 k-points, further k-points of its own for the field's response): 89 s on 4 vCPUs (AMD EPYC).", "Together these used 55 vCPU-minutes."]}}